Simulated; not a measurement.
{"formula": "C3H12Ga2N2Se7", "space_group": "P2_1", "property": "orbital make-up of the electronic states", "method": {"name": "r²SCAN+rVV10, with Löwdin's projections of the states", "program": "our DFT code", "known_error": "In our tests on 61 crystals, our DFT code and VASP agreed within 0.05 eV on a centre and 1 point on a share nine times in ten, but another choice of orbitals often changes a share by 10 to 60% of itself, and typically moves a centre by 0.1 eV, or by 0.3 for an early metal's d and 0.7 for a metal's p."}, "notes": ["Our DFT code projects the states on free atoms' orbitals, made orthogonal by Löwdin's method, and our own script averages over energy, so counts and shares are approximate.", "A shell's centre is the mean energy of the middle 80% of its filled states, over all its element's atoms, and its marks are the means around their 10% and 90% points. Its count includes its share of the bonds, so a formally empty shell has one too.", "Energies are from the valence-band top, and states are counted down to −12 eV, or −17 for Ga 4s. A shell may have gaps between its marks, so its centre is a mean and needn't be a level. Weight in a distant band can pull a mark far out, and the centre too.", "The shares of the highest filled and the lowest empty state are means over any states that are degenerate with them. Those within 0.3 eV can differ, since a flatter band nearby can outweigh that state.", "The rest of the states lies in shells that aren't named, such as most elements' outer s, or in no orbital, as between the atoms.", "These states are calculated without spin–orbit coupling, which would split Se 4p.", "The remaining notes are on the crystal's structure and ground state.", "The gap in r²SCAN+rVV10 is typically 20 to 30% too narrow, by our tests."], "caution": "Some of these results are doubtful; see the notes after them.", "values": {"filled_shells": {"N 2p": {"electrons_per_atom": 3.8, "centre_eV": -8.98, "lower_mark_eV": -10.3, "upper_mark_eV": -6.0}, "H 1s": {"electrons_per_atom": 0.6, "centre_eV": -7.19, "lower_mark_eV": -10.5, "upper_mark_eV": -4.3}, "Ga 4s": {"electrons_per_atom": 1.0, "centre_eV": -7.02, "lower_mark_eV": -13.2, "upper_mark_eV": -3.9}, "Ga 4p": {"electrons_per_atom": 1.3, "centre_eV": -2.98, "lower_mark_eV": -8.1, "upper_mark_eV": -1.3}, "C 2p": {"electrons_per_atom": 2.9, "centre_eV": -6.33, "lower_mark_eV": -10.0, "upper_mark_eV": -4.3}, "Se 4p": {"electrons_per_atom": 4.3, "centre_eV": -2.19, "lower_mark_eV": -4.9, "upper_mark_eV": -0.5}}, "shares_within_0.3_eV_of_the_valence_band_top_percent": {"Se 4p": 93, "Ga 4p": 2, "H 1s": 1, "N 2p": 1, "the rest": 2}, "shares_within_0.3_eV_of_the_conduction_band_bottom_percent": {"Se 4p": 78, "Ga 4p": 4, "Ga 4s": 2, "H 1s": 1, "C 2p": 1, "the rest": 14}, "shares_of_the_highest_filled_state_percent": {"Se 4p": 94, "H 1s": 1, "Ga 4p": 1, "N 2p": 1, "the rest": 2}, "shares_of_the_lowest_empty_state_percent": {"Se 4p": 78, "Ga 4p": 7, "C 2p": 1, "H 1s": 1, "the rest": 14}}, "structure": {"cell": {"a": 7.392, "b": 12.582, "c": 8.07, "beta": 91.67}, "sites": [["N", "2a", 0.013, 0, 0.3837], ["N", "2a", 0.3273, 0.718, 0.938], ["H", "2a", -0.0187, 0.072, 0.4352], ["H", "2a", 0.074, 0.4445, 0.5686], ["H", "2a", 0.021, 0.9202, 0.1581], ["H", "2a", 0.0461, 0.7072, 0.9133], ["H", "2a", 0.129, 0.046, 0.1621], ["H", "2a", 0.1721, 0.5314, 0.003], ["H", "2a", 0.1434, 0.9807, 0.4268], ["H", "2a", 0.1637, 0.6986, 0.725], ["H", "2a", 0.2813, 0.5179, 0.8129], ["H", "2a", 0.3294, 0.7001, 0.0638], ["H", "2a", 0.3305, 0.8, 0.9261], ["H", "2a", 0.4451, 0.6912, 0.8867], ["Ga", "2a", 0.3989, 0.4973, 0.3286], ["Ga", "2a", 0.4692, 0.2707, 0.5888], ["C", "2a", 0.0091, 0.0024, 0.1988], ["C", "2a", 0.1629, 0.5522, 0.8716], ["C", "2a", 0.1632, 0.6723, 0.8542], ["Se", "2a", 0.1529, 0.3741, 0.2803], ["Se", "2a", 0.1668, 0.0871, 0.7918], ["Se", "2a", 0.2662, 0.2638, 0.8188], ["Se", "2a", 0.2601, 0.6698, 0.3506], ["Se", "2a", 0.3173, 0.2149, 0.3336], ["Se", "2a", 0.4085, 0.9868, 0.9092], ["Se", "2a", 0.4522, 0.9551, 0.4145]], "relaxed_in": "r²SCAN+rVV10", "starting_structure": "a measured one from the Crystallography Open Database"}, "ground_state": {"method": "r²SCAN+rVV10", "program": "our DFT code", "energy_above_hull_meV_per_atom": 16, "magnetic_order": "none"}, "notes_on_the_results": {"notes": ["What a shell has below the lowest energy that is counted, as in the 2s bands of N, O and F, is left out, so its count can be short. That limit may run through a band here, so the marks and centres of N 2p and H 1s may depend on it.", "The remaining notes are on the crystal's structure and ground state.", "The crystal's relaxation moved far from the starting structure."]}, "run_times": {"this_property": ["Our DFT code, r²SCAN+rVV10 single point with density of states (52 atoms, 36 k-points, 280-point k-mesh for the density of states): 7.2 min on 16 vCPUs (Intel Xeon)."]}}